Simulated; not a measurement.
{"material": "KTa₀.₅Sb₀.₅O₃/KTaO₃ on AgNbO₃(001)", "family": "junctions of perovskite oxides", "design": {"substrate": "AgNbO3", "face": "001", "first": "KTa0.5Sb0.5O3", "second": "KTaO3"}, "junction": "KTa₀.₅Sb₀.₅O₃/KTaO₃ on AgNbO₃(001)", "structure": "perovskite", "substrate": "AgNbO₃", "face": "(001)", "method": {"program": "dft", "version": "0.2.0 for most permittivities and relaxations of superlattices", "settings": "PAW at 520 eV. Each layer is relaxed in r²SCAN as a strained bulk crystal. Its band edges are those of a dielectric-dependent hybrid, which is PBE0 with its share of exact exchange set once to the inverse of the layer's electronic permittivity in r²SCAN. r²SCAN adds the shifts from a finer k-mesh and from spin–orbit coupling. The potentials at the atoms of an r²SCAN superlattice line up the two layers, whose middles are held while the interfaces relax, and the barriers are the mean of its two interfaces'."}, "check_against_measurements": {"summary": "The barrier for holes was compared with five measured junctions (Schafranek et al., 2011; Treske et al., 2015; Baniecki et al., 2017; Kim et al., 2019; Hoffmann et al., 2026), which are too few for a verdict. Two of the five are photoemission values that their authors think 0.3 and 0.4 eV too small, and two more junctions were left out since laboratories disagree. Its mean error was 0.58 eV in a value, more than the measured values' mean size of 0.34 eV, and 0.43 eV in a change between two junctions, which beats predicting no change (0.73 eV) only through one of the five. Two barriers calculated as 1.1 eV were measured as 0.16 and 0.30 eV, and one calculated as −0.54 eV as 0.15 eV. HSE06, which hadn't been chosen beforehand, did better on the same five, with 0.37 eV in a value and 0.16 eV in a change. The barrier for electrons did worse than predicting no change, with a mean error of 1.2 eV on six junctions, whose values were derived from valence offsets and gaps, or from tunnelling fits that their authors call underestimates (Kim et al., 2017 and 2019; Cho et al., 2021). Alloys and the gaps are unchecked.", "properties": {"barrier for holes": {"bar": "missed, with too few cases, an error in a change of 0.43 eV, against a bar of 0.35 and 0.73 for predicting no change, and an error in a value of 0.58 eV, against a bar of 0.17", "least_change_taken_as_resolved": "0.75 eV"}}, "failed": {"barrier for electrons": "an error in a change of 0.83 eV, against a bar of 0.13 and 0.27 for predicting no change"}}, "warnings": "An alloy is one small ordered cell, the interfaces are undoped, and the atoms don't vibrate. Whether a layer could be grown, or would relax its strain, separate or take another structure, is untested. Each bulk layer keeps a centre of inversion, so a ferroelectric is calculated unpolarised. The superlattice's free planes can polarise. In five junctions with a titanate, barring their moves in the plane changed the r²SCAN line-up by up to 0.05 eV. Relaxed in the DFT code's r²SCAN, eleven alloys' lattice constants lay from 0.1% below to 0.8% above the interpolated ones, so an alloy's strains can be out by that much. Two B cations in equal amounts are in rock-salt order, whose gap may be far from a random alloy's. The layers share an AO plane at one interface and a BO₂ plane at the other, and the barriers are the mean of the two. Those planes leave no charge even where the cations' valences differ, so any electron gas is left out.", "definitions": "The barrier for electrons is the second layer's conduction edge less the first's, and that for holes is the first's valence edge less the second's. Of the four methods, the last is the result, and the only one that the check against measurements speaks of. The substrate only sets the lattice in the plane. Strain is positive under tension, against a lattice that in an alloy is interpolated linearly between calculated ones.", "barriers_from_the_first_layer_into_the_second_eV": {"r²SCAN": {"electrons": -0.882, "holes": -0.048}, "HSE06": {"electrons": -0.924, "holes": -0.136}, "dielectric-dependent hybrid": {"electrons": -1.031, "holes": -0.359}, "that hybrid with spin–orbit coupling": {"electrons": -1.165, "holes": -0.357}}, "calculated_alignment": "straddling (type I)", "layers": [{"material": "KTa₀.₅Sb₀.₅O₃", "is_an_ordered_model_of_an_alloy": true, "strains_along_the_cell_vectors_in_the_plane_percent": [-1.24, -1.24], "principal_strains_in_the_plane_percent": [-1.24, -1.24], "strain_along_the_growth_percent": 0.36, "mean_bonds_A": {"Ta–O": 1.975, "Sb–O": 1.974}, "mean_B_O_B_angles_degrees": {"in the plane": 180.0, "across the plane": 180.0}, "electronic_permittivity_r2scan": 4.14, "share_of_exact_exchange": 0.242, "orbitals_of_the_edges_r2scan": {"valence": {"O 2p": 1.0}, "conduction": {"O 2s": 0.21, "O 2p": 0.136, "Ta 6s": 0.009, "Ta 5d": 0.265, "Sb 5s": 0.377}}, "gap_eV": {"r²SCAN": 3.598, "HSE06": 4.686, "dielectric-dependent hybrid": 5.366, "that hybrid with spin–orbit coupling": 5.353}, "structure_before_relaxing_A": {"symbols": ["O", "O", "O", "O", "O", "O", "O", "O", "O", "O", "O", "O", "Ta", "Sb", "Sb", "Ta", "K", "K", "K", "K"], "cell": [[5.555, 0.0, 0.0], [0.0, 5.555, 0.0], [0.0, 0.0, 8.013988]], "positions": [[1.249875, 1.527625, -0.200374], [4.027375, 1.249875, 0.200374], [1.527625, 4.305125, -0.200374], [4.305125, 4.027375, 0.200374], [0.277717, 0.0, 2.003497], [2.499783, 2.7775, 2.003497], [1.249875, 1.527625, 4.207367], [4.027375, 1.249875, 3.80662], [1.527625, 4.305125, 4.207367], [4.305125, 4.027375, 3.80662], [-0.277717, 0.0, 6.010491], [3.055217, 2.7775, 6.010491], [0.0, 0.0, 0.0], [2.7775, 2.7775, 0.0], [0.0, 0.0, 4.006994], [2.7775, 2.7775, 4.006994], [2.7775, 0.0, 2.003497], [0.0, 2.7775, 2.003497], [2.7775, 0.0, 6.010491], [0.0, 2.7775, 6.010491]]}, "structure_after_relaxing_A": {"symbols": ["O", "O", "O", "O", "O", "O", "O", "O", "O", "O", "O", "O", "Ta", "Sb", "Sb", "Ta", "K", "K", "K", "K"], "cell": [[5.555, 0.0, 0.0], [0.0, 5.555, 0.0], [0.000133, 0.0, 7.982674]], "positions": [[1.390212, 1.390196, 7.982636], [4.164829, 1.390079, 3e-05], [1.390305, 4.164921, 7.982643], [4.164921, 4.164804, 3.8e-05], [5.4e-05, -1.4e-05, 1.994201], [2.777512, 2.777486, 1.997136], [1.387395, 1.387421, 3.991367], [4.167645, 1.387304, 3.991299], [1.387488, 4.167696, 3.991375], [4.167738, 4.167579, 3.991307], [5.555079, 1.4e-05, 5.988473], [2.777621, 2.777514, 5.985538], [-0.0, 0.0, 0.0], [2.7775, 2.7775, -0.0], [6.7e-05, 0.0, 3.991337], [2.777567, 2.7775, 3.991337], [2.77755, -1.2e-05, 1.99568], [1.7e-05, 2.777488, 1.995657], [2.777583, 1.2e-05, 5.986994], [0.000116, 2.777512, 5.987017]]}}, {"material": "KTaO₃", "is_an_ordered_model_of_an_alloy": false, "strains_along_the_cell_vectors_in_the_plane_percent": [-1.56, -1.56], "principal_strains_in_the_plane_percent": [-1.56, -1.56], "strain_along_the_growth_percent": 0.58, "mean_bonds_A": {"Ta–O": 1.978}, "mean_B_O_B_angles_degrees": {"in the plane": 179.9, "across the plane": 180.0}, "electronic_permittivity_r2scan": 4.87, "share_of_exact_exchange": 0.205, "orbitals_of_the_edges_r2scan": {"valence": {"O 2p": 1.0}, "conduction": {"Ta 5d": 1.0}}, "gap_eV": {"r²SCAN": 2.668, "HSE06": 3.626, "dielectric-dependent hybrid": 3.976, "that hybrid with spin–orbit coupling": 3.83}, "structure_before_relaxing_A": {"symbols": ["O", "O", "O", "O", "O", "O", "O", "O", "O", "O", "O", "O", "Ta", "Ta", "Ta", "Ta", "K", "K", "K", "K"], "cell": [[5.555, 0.0, 0.0], [0.0, 5.555, 0.0], [0.0, 0.0, 8.055611]], "positions": [[1.249875, 1.527625, -0.201401], [4.027375, 1.249875, 0.201401], [1.527625, 4.305125, -0.201401], [4.305125, 4.027375, 0.201401], [0.277736, 0.0, 2.013903], [2.499764, 2.7775, 2.013903], [1.249875, 1.527625, 4.229206], [4.027375, 1.249875, 3.826405], [1.527625, 4.305125, 4.229206], [4.305125, 4.027375, 3.826405], [-0.277736, 0.0, 6.041708], [3.055236, 2.7775, 6.041708], [0.0, 0.0, 0.0], [2.7775, 2.7775, 0.0], [0.0, 0.0, 4.027805], [2.7775, 2.7775, 4.027805], [2.7775, 0.0, 2.013903], [0.0, 2.7775, 2.013903], [2.7775, 0.0, 6.041708], [0.0, 2.7775, 6.041708]]}, "structure_after_relaxing_A": {"symbols": ["O", "O", "O", "O", "O", "O", "O", "O", "O", "O", "O", "O", "Ta", "Ta", "Ta", "Ta", "K", "K", "K", "K"], "cell": [[5.555, 0.0, 0.0], [0.0, 5.555, 0.0], [0.0, 0.0, 8.026201]], "positions": [[1.387481, 1.39001, 8.025491], [4.164981, 1.38749, 0.00071], [1.390019, 4.16751, 8.025491], [4.167519, 4.16499, 0.00071], [0.000763, 3.4e-05, 2.00655], [2.776737, 2.777534, 2.00655], [1.387481, 1.39001, 4.013811], [4.164981, 1.38749, 4.01239], [1.390019, 4.16751, 4.013811], [4.167519, 4.16499, 4.01239], [5.554237, -3.4e-05, 6.019651], [2.778263, 2.777466, 6.019651], [-0.0, 0.0, 0.0], [2.7775, 2.7775, 0.0], [-0.0, 0.0, 4.0131], [2.7775, 2.7775, 4.0131], [2.777499, -9.8e-05, 2.00655], [1e-06, 2.777402, 2.00655], [2.777501, 9.8e-05, 6.019651], [-1e-06, 2.777598, 6.019651]]}}], "superlattice": {"thicknesses_A": {"KTa₀.₅Sb₀.₅O₃": 22.0, "KTaO₃": 26.1}, "atoms_held": [1, 3, 6, 8, 11, 14, 17, 20, 23, 26, 29, 31, 34, 36, 39, 42, 45, 48, 51, 53, 56, 59, 63, 66, 70, 73, 76, 79, 82, 85, 89, 92, 95, 98, 102, 105, 108, 111, 115, 118], "structure_before_relaxing_A": {"symbols": ["O", "O", "O", "O", "O", "O", "O", "O", "O", "O", "O", "O", "O", "O", "O", "O", "O", "O", "O", "O", "O", "O", "O", "O", "O", "O", "O", "O", "O", "O", "O", "O", "O", "Ta", "Ta", "Ta", "Sb", "Sb", "Sb", "Sb", "Sb", "Ta", "Ta", "Ta", "K", "K", "K", "K", "K", "K", "K", "K", "K", "K", "K", "O", "O", "O", "O", "O", "O", "O", "O", "O", "O", "O", "O", "O", "O", "O", "O", "O", "O", "O", "O", "O", "O", "O", "O", "O", "O", "O", "O", "O", "O", "O", "O", "O", "O", "O", "O", "O", "O", "O", "Ta", "Ta", "Ta", "Ta", "Ta", "Ta", "Ta", "Ta", "Ta", "Ta", "Ta", "Ta", "Ta", "K", "K", "K", "K", "K", "K", "K", "K", "K", "K", "K", "K", "K"], "cell": [[5.555, 0.0, 0.0], [0.0, 5.555, 0.0], [0.000366, 0.0, 48.037507]], "positions": [[1.390445, 1.390196, 48.037469], [1.390212, 1.390196, 7.982636], [1.390345, 1.390196, 15.96531], [4.164962, 1.390079, 7.982704], [4.165095, 1.390079, 15.965378], [1.390538, 4.164921, 48.037476], [1.390305, 4.164921, 7.982643], [1.390438, 4.164921, 15.965317], [4.165054, 4.164804, 7.982712], [4.165187, 4.164804, 15.965386], [5.4e-05, 5.554986, 1.994201], [0.000187, 5.554986, 9.976875], [0.00032, 5.554986, 17.959549], [2.777512, 2.777486, 1.997136], [2.777645, 2.777486, 9.97981], [2.777778, 2.777486, 17.962484], [1.387395, 1.387421, 3.991367], [1.387528, 1.387421, 11.974041], [1.387661, 1.387421, 19.956715], [4.167645, 1.387304, 3.991299], [4.167778, 1.387304, 11.973973], [4.167911, 1.387304, 19.956647], [1.387488, 4.167696, 3.991375], [1.387621, 4.167696, 11.974049], [1.387754, 4.167696, 19.956723], [4.167738, 4.167579, 3.991307], [4.167871, 4.167579, 11.973981], [4.168004, 4.167579, 19.956655], [7.9e-05, 1.4e-05, 5.988473], [0.000212, 1.4e-05, 13.971147], [2.777621, 2.777514, 5.985538], [2.777754, 2.777514, 13.968212], [2.777887, 2.777514, 21.950886], [-0.0, 0.0, 0.0], [0.000133, 0.0, 7.982674], [0.000266, 0.0, 15.965348], [2.777633, 2.7775, 7.982674], [2.777766, 2.7775, 15.965348], [6.7e-05, 0.0, 3.991337], [0.0002, 0.0, 11.974011], [0.000333, 0.0, 19.956685], [2.777567, 2.7775, 3.991337], [2.7777, 2.7775, 11.974011], [2.777833, 2.7775, 19.956685], [2.77755, 5.554988, 1.99568], [2.777683, 5.554988, 9.978354], [2.777816, 5.554988, 17.961028], [1.7e-05, 2.777488, 1.995657], [0.00015, 2.777488, 9.978331], [0.000283, 2.777488, 17.961005], [2.777583, 1.2e-05, 5.986994], [2.777716, 1.2e-05, 13.969668], [0.000116, 2.777512, 5.987017], [0.000249, 2.777512, 13.969691], [0.000382, 2.777512, 21.952365], [1.387847, 1.39001, 23.958194], [1.387847, 1.39001, 31.984395], [1.387847, 1.39001, 40.010596], [4.165347, 1.38749, 23.959614], [4.165347, 1.38749, 31.985815], [4.165347, 1.38749, 40.012016], [4.164981, 1.38749, 0.00071], [1.390385, 4.16751, 23.958194], [1.390385, 4.16751, 31.984395], [1.390385, 4.16751, 40.010596], [4.167885, 4.16499, 23.959614], [4.167885, 4.16499, 31.985815], [4.167885, 4.16499, 40.012016], [4.167519, 4.16499, 0.00071], [0.001129, 3.4e-05, 25.965454], [0.001129, 3.4e-05, 33.991655], [0.001129, 3.4e-05, 42.017856], [2.777103, 2.777534, 25.965454], [2.777103, 2.777534, 33.991655], [2.777103, 2.777534, 42.017856], [1.387847, 1.39001, 27.972715], [1.387847, 1.39001, 35.998916], [1.387847, 1.39001, 44.025117], [4.165347, 1.38749, 27.971294], [4.165347, 1.38749, 35.997495], [4.165347, 1.38749, 44.023696], [1.390385, 4.16751, 27.972715], [1.390385, 4.16751, 35.998916], [1.390385, 4.16751, 44.025117], [4.167885, 4.16499, 27.971294], [4.167885, 4.16499, 35.997495], [4.167885, 4.16499, 44.023696], [5.554603, 5.554966, 21.952354], [5.554603, 5.554966, 29.978555], [5.554603, 5.554966, 38.004756], [5.554603, 5.554966, 46.030957], [2.778629, 2.777466, 29.978555], [2.778629, 2.777466, 38.004756], [2.778629, 2.777466, 46.030957], [0.000366, 0.0, 23.958904], [0.000366, 0.0, 31.985105], [0.000366, 0.0, 40.011306], [2.777866, 2.7775, 23.958904], [2.777866, 2.7775, 31.985105], [2.777866, 2.7775, 40.011306], [2.7775, 2.7775, 0.0], [0.000366, 0.0, 27.972004], [0.000366, 0.0, 35.998205], [0.000366, 0.0, 44.024406], [2.777866, 2.7775, 27.972004], [2.777866, 2.7775, 35.998205], [2.777866, 2.7775, 44.024406], [2.777865, 5.554902, 25.965454], [2.777865, 5.554902, 33.991655], [2.777865, 5.554902, 42.017856], [0.000367, 2.777402, 25.965454], [0.000367, 2.777402, 33.991655], [0.000367, 2.777402, 42.017856], [2.777867, 9.8e-05, 21.952354], [2.777867, 9.8e-05, 29.978555], [2.777867, 9.8e-05, 38.004756], [2.777867, 9.8e-05, 46.030957], [0.000365, 2.777598, 29.978555], [0.000365, 2.777598, 38.004756], [0.000365, 2.777598, 46.030957]]}, "structure_after_relaxing_A": {"symbols": ["O", "O", "O", "O", "O", "O", "O", "O", "O", "O", "O", "O", "O", "O", "O", "O", "O", "O", "O", "O", "O", "O", "O", "O", "O", "O", "O", "O", "O", "O", "O", "O", "O", "Ta", "Ta", "Ta", "Sb", "Sb", "Sb", "Sb", "Sb", "Ta", "Ta", "Ta", "K", "K", "K", "K", "K", "K", "K", "K", "K", "K", "K", "O", "O", "O", "O", "O", "O", "O", "O", "O", "O", "O", "O", "O", "O", "O", "O", "O", "O", "O", "O", "O", "O", "O", "O", "O", "O", "O", "O", "O", "O", "O", "O", "O", "O", "O", "O", "O", "O", "O", "Ta", "Ta", "Ta", "Ta", "Ta", "Ta", "Ta", "Ta", "Ta", "Ta", "Ta", "Ta", "Ta", "K", "K", "K", "K", "K", "K", "K", "K", "K", "K", "K", "K", "K"], "cell": [[5.555, 0.0, 0.0], [0.0, 5.555, 0.0], [0.000366, 0.0, 48.037507]], "positions": [[1.389656, 1.389335, 48.024679], [1.390212, 1.390196, 7.982636], [1.389951, 1.389814, 15.964772], [4.164962, 1.390079, 7.982704], [4.165611, 1.389786, 15.964754], [1.389463, 4.166187, 48.024695], [1.390305, 4.164921, 7.982643], [1.389924, 4.165431, 15.96477], [4.165054, 4.164804, 7.982712], [4.165601, 4.165499, 15.964756], [-0.000133, 5.555284, 1.992998], [0.000187, 5.554986, 9.976875], [0.000368, 5.555227, 17.963865], [2.777357, 2.777749, 1.994664], [2.777645, 2.777486, 9.97981], [2.77795, 2.777742, 17.957638], [1.387906, 1.388193, 3.987759], [1.387528, 1.387421, 11.974041], [1.388612, 1.388379, 19.962718], [4.166881, 1.388183, 3.987783], [4.167778, 1.387304, 11.973973], [4.167551, 1.388425, 19.96279], [1.387867, 4.167153, 3.987748], [1.387621, 4.167696, 11.974049], [1.38863, 4.167315, 19.962707], [4.166872, 4.16721, 3.987762], [4.167871, 4.167579, 11.973981], [4.167502, 4.167299, 19.96278], [9e-06, 8.4e-05, 5.985476], [0.000212, 1.4e-05, 13.971147], [2.777523, 2.777602, 5.991251], [2.777754, 2.777514, 13.968212], [2.778194, 2.777886, 21.95694], [-0.000699, 0.000517, -0.007674], [0.000133, 0.0, 7.982674], [0.000261, 0.000128, 15.965271], [2.777633, 2.7775, 7.982674], [2.777788, 2.777627, 15.964657], [-9.9e-05, 0.000182, 3.988872], [0.0002, 0.0, 11.974011], [0.000568, 0.000334, 19.961558], [2.777393, 2.777685, 3.99407], [2.7777, 2.7775, 11.974011], [2.778079, 2.777863, 19.956151], [2.777151, 5.555325, 1.990327], [2.777683, 5.554988, 9.978354], [2.777924, 5.555244, 17.961187], [-0.000302, 2.777802, 1.990334], [0.00015, 2.777488, 9.978331], [0.000401, 2.777763, 17.961192], [2.777474, 8.8e-05, 5.987731], [2.777716, 1.2e-05, 13.969668], [1e-05, 2.777577, 5.987737], [0.000249, 2.777512, 13.969691], [0.000615, 2.777844, 21.96141], [1.389971, 1.389369, 23.965539], [1.387847, 1.39001, 31.984395], [1.389373, 1.388655, 40.00995], [4.166603, 1.389637, 23.965585], [4.165347, 1.38749, 31.985815], [4.167023, 1.389091, 40.010464], [4.165839, 1.389707, -0.012867], [1.389758, 4.166032, 23.965566], [1.390385, 4.16751, 31.984395], [1.388993, 4.166378, 40.009952], [4.166365, 4.166216, 23.965604], [4.167885, 4.16499, 31.985815], [4.166662, 4.166689, 40.010466], [4.165769, 4.166079, -0.012841], [0.000626, 0.000212, 25.960489], [0.001129, 3.4e-05, 33.991655], [0.000632, 0.000362, 42.016496], [2.777954, 2.777716, 25.969768], [2.777103, 2.777534, 33.991655], [2.777885, 2.777856, 42.015064], [1.388938, 1.388273, 27.972261], [1.387847, 1.39001, 35.998916], [1.388865, 1.388704, 44.020728], [4.167279, 1.388589, 27.971928], [4.165347, 1.38749, 35.997495], [4.167245, 1.388978, 44.020675], [1.388545, 4.16659, 27.97226], [1.390385, 4.16751, 35.998916], [1.388672, 4.167059, 44.020729], [4.16694, 4.167004, 27.971924], [4.167885, 4.16499, 35.997495], [4.166945, 4.167278, 44.020668], [5.555646, 5.555317, 21.958715], [5.554927, 5.555062, 29.977632], [5.554603, 5.554966, 38.004756], [5.555291, 5.555446, 46.03107], [2.778364, 2.777572, 29.979112], [2.778629, 2.777466, 38.004756], [2.777807, 2.77795, 46.021927], [0.000697, 0.000311, 23.960839], [0.000366, 0.0, 31.985105], [0.000465, 0.000203, 40.009928], [2.778182, 2.777818, 23.960831], [2.777866, 2.7775, 31.985105], [2.778053, 2.777704, 40.010469], [2.776809, 2.778012, -0.008236], [0.000398, 0.0001, 27.972871], [0.000366, 0.0, 35.998205], [0.00047, 0.000505, 44.020129], [2.777956, 2.777602, 27.970702], [2.777866, 2.7775, 35.998205], [2.777959, 2.778005, 44.022003], [2.778091, 5.555216, 25.966342], [2.777865, 5.554902, 33.991655], [2.778022, 5.555398, 42.015567], [0.000554, 2.777745, 25.966351], [0.000367, 2.777402, 33.991655], [0.000514, 2.777896, 42.015571], [2.778204, 0.000325, 21.961398], [2.777856, 2.4e-05, 29.978263], [2.777867, 9.8e-05, 38.004756], [2.777644, 0.000488, 46.025361], [0.000409, 2.777536, 29.978268], [0.000365, 2.777598, 38.004756], [0.000129, 2.777977, 46.025364]]}}, "run_times": ["r²SCAN relaxation of a strained layer in the DFT code, 4 runs (20 atoms): 26 to 66 s each on 16 vCPUs (AMD EPYC, Intel Xeon).", "r²SCAN bands and permittivity of a strained layer in the DFT code (20 atoms): 485 s on 16 vCPUs (Intel Xeon).", "r²SCAN, HSE06, dielectric-dependent hybrid and spin–orbit levels of a strained layer in the DFT code, 2 runs (20 atoms): 186 to 224 s each on 16 vCPUs (AMD EPYC, Intel Xeon).", "r²SCAN bands and permittivity of a strained layer in the DFT code (20 atoms): 68 s on 16 vCPUs (AMD EPYC).", "r²SCAN relaxation of the superlattice (120 atoms): 246 s on 16 vCPUs (Intel Xeon)."]}